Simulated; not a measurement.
{"step": "Al(N(CH3)2)2(EtCp)* → Al(N(CH3)2)2* + (EtCp)*", "abbreviations": {"EtCp": "ethylcyclopentadienyl, C7H9"}, "face": "CoAl(110)", "about": "Part of a network of reactions for the thermal atomic layer deposition of CoAl on itself. The slab was cut from the crystal at rev-vdW-DF2's lattice (a = 2.839 Å), and is 6.2 Å thick, with its lowest 50% of atoms held and Al and Co outermost. It's the face that NiAl and RhAl have lowest in rev-vdW-DF2, and its surface energy is 5% above that of CoAl's own lowest, (210), at the middle of the film's range of chemical potentials. In rev-vdW-DF2's tests of this slab with Cl, CO and an adatom, a finer k-mesh than the energies' moved an energy of adsorption by up to 0.02 eV (0.8%), a wider cell (where the site was the same) by 0.006 eV (0.3%), and more held layers by 0.04 eV (1.9%), where the percentages are of those energies' mean size. The clean slab has no moment in rev-vdW-DF2, but r²SCAN+rVV10 has a magnetic state that is 41 meV an atom lower, which isn't used.", "method": "Plane-wave PAW DFT in our DFT code. rev-vdW-DF2 made the structures and vibrations, from starts that learned potentials proposed, and r²SCAN+rVV10, optB88-vdW and RPBE are single points on those structures. optB88-vdW is close kin to rev-vdW-DF2, so their agreement shows little, and RPBE has no dispersion, so it binds large fragments too weakly. A star marks what is adsorbed. Each fragment is alone in its cell on a clean face, where a film that grows is crowded and rough. Energies are electronic, with no zero-point energy unless they say so. The slab is Al56Co56, with its lowest 56 atoms held, in a cell of 1.60 nm² by 25 Å, with a dipole correction. Its k-mesh is 2×2 shifted for structures and 2×2 shifted for energies, which are extrapolated from a Gaussian smearing of 0.2 eV. Each energy had a search for lower electronic states. rev-vdW-DF2's also tested for a magnet, and the other methods have spin only where it found one. Wavenumbers are with the slab held still, so by the reduced mass the stretch of a bond to one of its atoms is too low, by up to about half where that atom is much the lighter. Reactants and products are each at their lowest found, and apart, from runs that aren't among those timed here. Free molecules and solids were relaxed in rev-vdW-DF2 too, in cells and meshes of their own, and each method has one cutoff for them and the slab. Atoms count as bonded within 1.22 times the sum of their covalent radii plus 0.1 Å, and hollows of different stacking aren't told apart.", "search": "The learned potential PET-MAD began 32 scans, and refined the lowest, which it also tried at 24 other places. Another learned potential climbed from 32 copies of the lowest tops. DFT tried 1 of the lowest paths, and a lower one may exist. Moves between sites and conformers are taken to be faster than the step. One calculator jumped between all these structures, which is the likely cause of any warning on its trajectory's energy.", "known_errors": ["Against 15 barriers of small molecules on Ru, Rh, Ir and NiAl, derived from measurements (three are those of functionals that match molecular beams, one of them RPBE), the mean absolute error was 0.41 eV (46% of the mean size) in rev-vdW-DF2, 0.50 (55%) in r²SCAN+rVV10, 0.35 (39%) in optB88-vdW and 0.16 (18%) in RPBE. On average rev-vdW-DF2 put the 7 from the gas 0.56 eV (77%) too low, the 5 splittings on the surface 0.29 eV (31%) too low and the 3 recombinations 0.28 eV (22%) too high. In rev-vdW-DF2, 29 differences between them of over 0.2 eV (0.87 on average) were 58% off, and 86% had the right sign. So rev-vdW-DF2 missed our pass mark (0.2 eV and 25%, with differences under 50% off and 85% right in sign). RPBE met it. Trends between faces are barely tested. No measured case had a halogen, a precursor or a large ligand, or was on Mo or a silicide.", "In all 26 whole reactions that were checked against tabulated enthalpies (of metal halides, carbonyls and RuO₄), all four methods put the way from the gaseous precursor to the film too far uphill, by a mean 1.6 to 1.9 eV a molecule (47% to 57% of the mean size). Their spread doesn't show this error, and how it's shared among the steps is unknown.", "A random 162 steps were searched again on PET-MAD alone, about three times as hard and from another seed. In rev-vdW-DF2 its top was over 0.1 eV lower (about 14% of a typical barrier) in 24, and that much higher in 11. Only 10 of the lower ones were converged saddles that lead to the products, and those were at most 0.5 eV lower.", "As a test of the program alone, VASP made r²SCAN+rVV10 single points on the same structures for 1099 steps of smaller fragments without spin. Its barriers differed from our DFT code's by a mean 0.004 eV (0.6% of their mean size), and by at most 0.03."], "outcome": "The top is a saddle that was converged on DFT's forces, with a negative curvature along its mode. DFT relaxations from its two sides gave the structures before and after it. Those could stop at 0.05 eV/Å, so either may be a shelf and no true minimum.", "top_above_the_reactants_eV": {"rev-vdW-DF2": 0.45, "r²SCAN+rVV10": 0.53, "optB88-vdW": 0.41, "RPBE": 0.11, "range": "0.42 eV, 112% of their mean size (0.12 eV without RPBE)"}, "top_above_the_free_molecule_eV": {"rev-vdW-DF2": -2.96, "r²SCAN+rVV10": -3.37, "optB88-vdW": -2.79, "RPBE": -0.54, "range": "2.83 eV, 117% of their mean size (0.58 eV without RPBE)", "signs": "agree"}, "reaction_energy_eV": {"rev-vdW-DF2": -0.18, "r²SCAN+rVV10": 0.12, "optB88-vdW": -0.27, "RPBE": -0.62, "range": "0.74 eV, 249% of their mean size (0.39 eV without RPBE)", "signs": "differ"}, "rates": {"about": "By transition-state theory, at kT/h over the highest in free energy of the top and the two sides, with no tunnelling, diffusion or count of equivalent paths. Where two fragments meet, a constant is per site, and is to be multiplied by both coverages. The adsorbate's atoms vibrate harmonically on a rigid slab, with imaginary modes and those under 50 cm⁻¹ raised to that, which understates the entropy of what is loosely bound.", "°C": [200, 300, 400], "forward": {"rev-vdW-DF2_zero_point_change_to_the_top_eV": -0.04, "rev-vdW-DF2_prefactor_over_the_top_at_300_°C_per_s": "3.5e+13", "log10_rate_constant_per_s": {"rev-vdW-DF2": [9.2, 10.0, 10.6], "r²SCAN+rVV10": [8.3, 9.3, 9.9], "optB88-vdW": [9.6, 10.3, 10.9], "RPBE": [12.8, 13.0, 13.1], "range": [4.5, 3.7, 3.2], "range_without_RPBE": [1.3, 1.0, 1.0]}}, "backward": {"rev-vdW-DF2_zero_point_change_to_the_top_eV": -0.03, "rev-vdW-DF2_prefactor_over_the_top_at_300_°C_per_s": "1.0e+12", "log10_rate_constant_per_s": {"rev-vdW-DF2": [5.6, 6.8, 7.5], "r²SCAN+rVV10": [8.0, 8.7, 9.2], "optB88-vdW": [5.1, 6.3, 7.2], "RPBE": [4.6, 5.9, 6.8], "range": [3.4, 2.8, 2.4], "range_without_RPBE": [2.9, 2.4, 2.0]}}, "from_the_gas": {"about": "Of an ideal gas that is trapped at every collision, and then either leaves or takes this step, on 15 sites a nm².", "collisions_per_site_and_s_at_10_Pa": [5600.0, 5100.0, 4700.0], "log10_chance_per_collision": {"rev-vdW-DF2": [0.0, 0.0, 0.0], "r²SCAN+rVV10": [0.0, 0.0, 0.0], "optB88-vdW": [0.0, 0.0, 0.0], "RPBE": [-2.1, -3.1, -3.7], "range": [2.1, 3.1, 3.7], "range_without_RPBE": [0.0, 0.0, 0.0]}}}, "in_rev-vdW-DF2": {"apart": {"Al(N(CH3)2)2(EtCp)*": "Al to 1 Al and 2 Co; C to 1 Al and 1 Co (×2); C to 1 Co (×2); C to 1 Al; N to 1 Co", "Al(N(CH3)2)2*": "Al to 2 Al and 2 Co; N to 1 Al (×2)", "(EtCp)*": "C to 1 Co (×2); C to 1 Al and 1 Co"}, "along_the_path": {"before": {"eV_against_the_top_on_the_structures_mesh": -0.43, "parting_Al1–C14_Å": 2.19, "bonded": "Al to 2 Al and 2 Co; C to 1 Al and 1 Co (×2); C to 1 Co (×2); C to 1 Al; N to 1 Co"}, "top": {"eV_against_the_top_on_the_structures_mesh": 0.0, "parting_Al1–C14_Å": 2.95, "bonded": "Al to 2 Al and 2 Co; C to 1 Al (×2); C to 1 Co (×3); N to 1 Co"}, "after": {"eV_against_the_top_on_the_structures_mesh": -0.54, "parting_Al1–C14_Å": 3.59, "bonded": "Al to 2 Al and 2 Co; C to 1 Co (×2); C to 1 Al and 1 Co; N to 1 Co"}}, "at_the_top": {"bonds_to_the_slab_Å": {"Al1–Co(s)": [2.29, 2.72], "Al1–Al(s)": [2.83, 2.93], "C9–Al(s)": [2.48], "C10–Co(s)": [2.16], "C12–Co(s)": [2.06], "C14–Al(s)": [2.23], "C16–Co(s)": [2.11], "N22–Co(s)": [2.15]}, "own_bonds_Å": {"C2–C6": 1.52, "C6–C9": 1.5, "C9–C10": 1.48, "C10–C12": 1.45, "C12–C14": 1.48, "C9–C16": 1.42, "C14–C16": 1.46, "Al1–N22": 1.94, "C18–N22": 1.48, "N22–C23": 1.48, "Al1–N31": 1.81, "C27–N31": 1.45, "N31–C32": 1.45}, "bader_charge_e": -0.33, "bader_charges_e": {"Al1": 2.08, "C2": 0.03, "C6": 0.02, "C9": -0.19, "C10": -0.22, "C12": -0.16, "C14": -0.4, "C16": -0.13, "C18": 0.28, "N22": -1.26, "C23": 0.32, "C27": 0.36, "N31": -1.4, "C32": 0.34}, "work_function_eV": {"clean": 5.01, "with_it": 4.05}, "d_band_centre_of_the_bonded_atoms_when_clean_eV": -0.72, "moment_of_the_cell_μB": 0.92, "largest_move_of_a_slab_atom_Å": 0.24, "wavenumbers_cm-1": "116i 47 66 69 74 92 103 110 120 129 158 180 186 187 194 203 222 235 243 266 269 281 287 301 329 332 371 394 415 452 522 526 547 591 624 690 722 754 799 820 845 895 909 936 967 969 975 1002 1026 1043 1049 1051 1064 1078 1091 1120 1121 1131 1152 1189 1196 1231 1237 1248 1255 1294 1321 1361 1367 1382 1389 1400 1408 1413 1415 1418 1424 1431 1434 1438 1443 1445 1448 1465 2591 2840 2847 2856 2867 2868 2879 2914 2918 2925 2930 2946 2957 2987 2987 3011 3013 3030 3049 3060 3105", "structure_Å": "Al1 0.00 0.00 1.92; C2 -1.38 6.80 3.47; H3 -1.70 7.78 3.86; H4 -1.04 6.18 4.31; H5 -0.52 6.99 2.81; C6 -2.53 6.14 2.71; H7 -2.90 6.86 1.93; H8 -3.41 6.01 3.37; C9 -2.21 4.80 2.12; C10 -3.23 3.74 1.92; H11 -4.23 3.88 2.33; C12 -2.55 2.46 1.92; H13 -2.98 1.58 2.42; C14 -1.10 2.74 2.00; H15 -0.48 2.13 2.67; C16 -0.93 4.18 2.12; H17 -0.06 4.64 2.58; C18 2.63 -0.13 2.79; H19 2.45 -1.15 2.39; H20 2.48 -0.16 3.89; H21 3.69 0.11 2.60; N22 1.72 0.86 2.17; C23 2.04 2.14 2.83; H24 1.93 2.07 3.93; H25 1.40 2.96 2.48; H26 3.09 2.43 2.61; C27 -0.37 0.09 4.80; H28 -1.17 0.69 5.27; H29 0.52 0.73 4.72; H30 -0.13 -0.73 5.50; N31 -0.77 -0.42 3.50; C32 -1.95 -1.26 3.61; H33 -2.81 -0.70 4.04; H34 -1.77 -2.13 4.26; H35 -2.26 -1.63 2.62; Al(s) 1.57 -1.40 -0.12; Al(s) -0.75 1.90 -0.04; Co(s) -0.74 -0.53 -0.19; Co(s) 1.63 1.08 0.04; Al(s) -3.14 5.26 -0.13; Co(s) -3.14 2.80 -0.02; Co(s) -0.77 4.44 0.03"}}, "notes": ["Whatever has over nine atoms other than H is in a wider cell than the rest. Each energy is taken against its own cell's clean slab.", "No barrier was sought between the gas and its adsorbed state."], "doubts": ["Some of these results are doubtful; see the notes after them."], "notes_on_the_results": {"doubts": ["Al(N(CH3)2)2(EtCp)* has a ring that lies on the slab, and holds its Al by only one carbon, so it's well on the way to splitting.", "The top has a moment, but r²SCAN+rVV10 would make the whole slab a magnet. So that method ran without spin, and its energy includes rev-vdW-DF2's change with spin, of -0.01 eV."]}, "run_times": ["a search for a fragment's poses with the learned potential PET-MAD (147 atoms): 1,707 s on 16 vCPUs (AMD EPYC).", "a search for a step's saddles with the learned potential PET-MAD (147 atoms): 1,890 s on 16 vCPUs (AMD EPYC).", "rev-vdW-DF2 search for a saddle and its ends in our DFT code, with the learned potential PET-MAD choosing the steps (147 atoms): 1,269 s on 16 vCPUs (Intel Xeon).", "rev-vdW-DF2 relaxation of a slab in our DFT code (112 atoms): 90 s on 16 vCPUs (AMD EPYC).", "rev-vdW-DF2 single point on a slab in our DFT code, with a search for lower electronic states, 4 runs (112 to 147 atoms): 39 to 2,321 s each on 16 vCPUs (AMD EPYC, Intel Xeon).", "r²SCAN+rVV10 single point on a slab in our DFT code, with a search for lower electronic states, 2 runs (112 to 147 atoms): 175 to 229 s each on 16 vCPUs (AMD EPYC).", "optB88-vdW single point on a slab in our DFT code, with a search for lower electronic states, 2 runs (112 to 147 atoms): 59 to 4,583 s each on 16 vCPUs (AMD EPYC, Intel Xeon).", "RPBE single point on a slab in our DFT code, with a search for lower electronic states, 2 runs (112 to 147 atoms): 37 to 2,018 s each on 16 vCPUs (AMD EPYC).", "searches for saddles and their ends with a learned potential, and not DFT (147 atoms): 35 s on one shared H100.", "rev-vdW-DF2 force constants of an adsorbate by finite differences in our DFT code, 6 runs (147 atoms): 734 to 3,179 s each on 16 vCPUs (AMD EPYC, Intel Xeon)."]}